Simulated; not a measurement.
{"series": "Mo(CH2CHCH2)* → Mo* + CH2CHCH2*, on the clean faces of conductors", "what_changes": "the face", "about": "These values are gathered from the members' own records, and the series may have further members that aren't given here. A pair of members is compared in the methods that have both. The methods disagree on it if two put it in opposite orders, each by more than any stated margin, and it's otherwise too close to tell if one is within that margin. Signs are counted likewise. A percentage is null where the mean size is within the margin. Agreement between methods doesn't show that they're right.", "quantities": [{"quantity": "the reaction's energy, in eV", "methods_and_checks": ["Plane-wave PAW DFT. rev-vdW-DF2 made the structures and vibrations, from starts that learned potentials proposed, and r²SCAN+rVV10, optB88-vdW and RPBE are single points on those structures. optB88-vdW is close kin to rev-vdW-DF2, so their agreement shows little, and RPBE has no dispersion, so it binds large fragments too weakly. A star marks what is adsorbed. Each fragment is alone in its cell on a clean face, where a film that grows is crowded and rough. Energies are electronic, with no zero-point energy unless they say so. Against 9 binding energies of H, O and small molecules on Ru, Rh and Ir, derived from measurements, the mean absolute error was 0.33 eV (29% of the mean size) in rev-vdW-DF2, 0.49 (43%) in r²SCAN+rVV10, 0.33 (29%) in optB88-vdW and 0.29 (25%) in RPBE. In rev-vdW-DF2, all of them were too strong. RPBE's error is mostly that of NH₃ and two alkanes, which it binds too weakly or not at all. In rev-vdW-DF2, 7 differences between them of over 0.2 eV (0.61 on average) were 25% off, and 100% had the right sign. So rev-vdW-DF2 missed our pass mark (0.2 eV and 25%, with differences under 50% off and 85% right in sign). Trends between faces are barely tested. No measured case had a halogen, a precursor or a large ligand, or was on Mo or a compound. In all 26 whole reactions that were checked against tabulated enthalpies (of metal halides, carbonyls and RuO₄), all four methods put the way from the gaseous precursor to the film too far uphill, by a mean 1.6 to 1.9 eV a molecule (47% to 57% of the mean size). Their spread doesn't show this error, and how it's shared among the steps is unknown."], "members": [{"member": "Mo(110)", "rev-vdW-DF2": -0.13, "r²SCAN+rVV10": -0.14, "optB88-vdW": -0.15, "RPBE": -0.2}, {"member": "Mo(111)", "rev-vdW-DF2": 0.29, "r²SCAN+rVV10": 0.36, "optB88-vdW": 0.25, "RPBE": 0.4}, {"member": "Mo(321)", "rev-vdW-DF2": -0.01, "r²SCAN+rVV10": 0.02, "optB88-vdW": -0.06, "RPBE": -0.09}], "agreement": {"margin": 0.05, "all methods but RPBE": {"on_each_member's_sign": {"agree": 2, "disagree": 0, "too_close_to_tell": 1}, "on_each_pair's_order": {"agree": 3, "disagree": 0}}, "all methods": {"on_each_member's_sign": {"agree": 2, "disagree": 0, "too_close_to_tell": 1}, "on_each_pair's_order": {"agree": 3, "disagree": 0}}, "r²SCAN+rVV10 against rev-vdW-DF2": {"on_each_member's_sign": {"agree": 2, "disagree": 0, "too_close_to_tell": 1}, "on_each_pair's_order": {"agree": 3, "disagree": 0}, "mean_difference": 0.03, "mean_absolute_difference_as_percent_of_the_mean_size": 25.6, "mean_absolute_difference_in_changes_between_members_as_percent_of_their_mean_size": 19.0}, "optB88-vdW against rev-vdW-DF2": {"on_each_member's_sign": {"agree": 2, "disagree": 0, "too_close_to_tell": 1}, "on_each_pair's_order": {"agree": 3, "disagree": 0}, "mean_difference": -0.0367, "mean_absolute_difference_as_percent_of_the_mean_size": 25.6, "mean_absolute_difference_in_changes_between_members_as_percent_of_their_mean_size": 7.1}, "RPBE against rev-vdW-DF2": {"on_each_member's_sign": {"agree": 2, "disagree": 0, "too_close_to_tell": 1}, "on_each_pair's_order": {"agree": 3, "disagree": 0}, "mean_difference": -0.0133, "mean_absolute_difference_as_percent_of_the_mean_size": 60.5, "mean_absolute_difference_in_changes_between_members_as_percent_of_their_mean_size": 45.2}}}, {"quantity": "the barrier, as the rise from the reactants to the highest of them, the top and the products, in eV", "methods_and_checks": ["Plane-wave PAW DFT. rev-vdW-DF2 made the structures and vibrations, from starts that learned potentials proposed, and r²SCAN+rVV10, optB88-vdW and RPBE are single points on those structures. optB88-vdW is close kin to rev-vdW-DF2, so their agreement shows little, and RPBE has no dispersion, so it binds large fragments too weakly. A star marks what is adsorbed. Each fragment is alone in its cell on a clean face, where a film that grows is crowded and rough. Energies are electronic, with no zero-point energy unless they say so. Against 15 barriers of small molecules on Ru, Rh, Ir and NiAl, derived from measurements (three are those of functionals that match molecular beams, one of them RPBE), the mean absolute error was 0.41 eV (46% of the mean size) in rev-vdW-DF2, 0.50 (55%) in r²SCAN+rVV10, 0.35 (39%) in optB88-vdW and 0.16 (18%) in RPBE. On average rev-vdW-DF2 put the 7 from the gas 0.56 eV (77%) too low, the 5 splittings on the surface 0.29 eV (31%) too low and the 3 recombinations 0.28 eV (22%) too high. In rev-vdW-DF2, 29 differences between them of over 0.2 eV (0.87 on average) were 58% off, and 86% had the right sign. So rev-vdW-DF2 missed our pass mark (0.2 eV and 25%, with differences under 50% off and 85% right in sign). RPBE met it. Trends between faces are barely tested. No measured case had a halogen, a precursor or a large ligand, or was on Mo or a silicide. In all 26 whole reactions that were checked against tabulated enthalpies (of metal halides, carbonyls and RuO₄), all four methods put the way from the gaseous precursor to the film too far uphill, by a mean 1.6 to 1.9 eV a molecule (47% to 57% of the mean size). Their spread doesn't show this error, and how it's shared among the steps is unknown."], "members": [{"member": "Mo(110)", "rev-vdW-DF2": 0.54, "r²SCAN+rVV10": 0.53, "optB88-vdW": 0.51, "RPBE": 0.51}, {"member": "Mo(111)", "rev-vdW-DF2": 0.6, "r²SCAN+rVV10": 0.69, "optB88-vdW": 0.56, "RPBE": 0.73}, {"member": "Mo(321)", "rev-vdW-DF2": 0.62, "r²SCAN+rVV10": 0.63, "optB88-vdW": 0.63, "RPBE": 0.68}], "agreement": {"margin": 0.05, "all methods but RPBE": {"on_each_member's_sign": {"agree": 3, "disagree": 0}, "on_each_pair's_order": {"agree": 1, "disagree": 1, "too_close_to_tell": 1}}, "all methods": {"on_each_member's_sign": {"agree": 3, "disagree": 0}, "on_each_pair's_order": {"agree": 1, "disagree": 1, "too_close_to_tell": 1}}, "r²SCAN+rVV10 against rev-vdW-DF2": {"on_each_member's_sign": {"agree": 3, "disagree": 0}, "on_each_pair's_order": {"agree": 2, "disagree": 0, "too_close_to_tell": 1}, "mean_difference": 0.03, "mean_absolute_difference_as_percent_of_the_mean_size": 6.2, "mean_absolute_difference_in_changes_between_members_as_percent_of_their_mean_size": 125.0}, "optB88-vdW against rev-vdW-DF2": {"on_each_member's_sign": {"agree": 3, "disagree": 0}, "on_each_pair's_order": {"agree": 1, "disagree": 0, "too_close_to_tell": 2}, "mean_difference": -0.02, "mean_absolute_difference_as_percent_of_the_mean_size": 4.5, "mean_absolute_difference_in_changes_between_members_as_percent_of_their_mean_size": 62.5}, "RPBE against rev-vdW-DF2": {"on_each_member's_sign": {"agree": 3, "disagree": 0}, "on_each_pair's_order": {"agree": 2, "disagree": 0, "too_close_to_tell": 1}, "mean_difference": 0.0533, "mean_absolute_difference_as_percent_of_the_mean_size": 12.5, "mean_absolute_difference_in_changes_between_members_as_percent_of_their_mean_size": 200.0}}}]}